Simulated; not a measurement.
{"formula": "Na3TmBi2Se6", "space_group": "C2/m", "property": "effective masses", "method": {"name": "r²SCAN+rVV10 without spin–orbit coupling or phonons, as the bare bands' conductivity masses, averaged over each edge's carriers at 300 K", "program": "Our DFT code and BoltzTraP2 26.3.1", "known_error": "Without spin–orbit coupling, masses in compounds of Tl, Pb, Bi, Po or At can be far off, and in our tests on two lead chalcogenides were about four times the measured ones or more."}, "notes": ["A carrier's mass is the harmonic mean over directions.", "The distance to the next band is the least at one k-point, among the states within 0.1 eV of the edge.", "Spin–orbit coupling on its heavy atoms can change the masses markedly.", "Real 4f levels, which are left out, can lie within the gap, and then take the place of a band edge.", "Coordinates of k are in the reciprocal axes of the conventional cell.", "The remaining notes are on the crystal's structure and ground state.", "Tm is calculated as trivalent, with its 4f electrons held in the core, so their moment and levels are left out. Its PAW file is pslibrary's, regenerated with an added f projector that was set by agreement with VASP.", "Tm's empty 4f level may really lie below the conduction band, and narrow the gap.", "Without spin–orbit coupling, the gap in r²SCAN+rVV10 of a compound of Pb, Bi or Po can be far wider than the real one, as it is in PbTe and Bi₂Te₃.", "With spin–orbit coupling a gap in r²SCAN+rVV10 is usually too narrow, so it needn't be nearer the real one than the gap without.", "The ground state's values with spin–orbit coupling are our DFT code's without it, plus the changes that VASP finds in r²SCAN, since our DFT code can't add it with our PAW files that hold 4f electrons in the core."], "caution": "The crystal's structure or ground state is in some doubt; see the notes after the results.", "structure": {"cell": {"a": 7.183, "b": 12.445, "c": 7.314, "beta": 109.13}, "sites": [["Na", "2a", 0, 0, 0], ["Na", "4g", 0, 0.3272, 0], ["Tm", "2d", 0, 0.5, 0.5], ["Bi", "4h", 0, 0.1658, 0.5], ["Se", "4i", 0.2566, 0, 0.738], ["Se", "8j", 0.2403, 0.3385, 0.7367]], "relaxed_in": "r²SCAN+rVV10", "starting_structure": "a calculated one from the Alexandria database"}, "values": {"electron_mass_mₑ": 0.47, "electron_masses_by_direction_mₑ": {"along b": 0.31, "along a": 0.32, "normal to the ab plane": 11}, "electron_density_of_states_mass_mₑ": 1.2, "effective_density_of_conduction_states_at_300_K_per_cm3": 3.1e+19, "conduction_bottom_at": "near k = (0.01, 0, 0.3)", "distance_to_the_next_conduction_band_eV": 0.73, "hole_mass_mₑ": 0.55, "hole_masses_by_direction_mₑ": {"at 4° from a": 0.28, "along b": 0.81, "at 4° from the normal to the ab plane": 1.5}, "hole_density_of_states_mass_mₑ": 0.96, "effective_density_of_valence_states_at_300_K_per_cm3": 2.4e+19, "valence_top_at": "zone-boundary point k = (0, 1, 0)", "distance_to_the_next_valence_band_eV": 0.52}, "ground_state": {"method": "r²SCAN+rVV10", "program": "our DFT code", "energy_above_hull_meV_per_atom": 4, "magnetic_order_without_4f_moments": "none"}, "notes_on_the_results": {"notes": ["The remaining notes are on the crystal's structure and ground state.", "The ground state's band edges weren't searched for again with spin–orbit coupling, so its gap with that may be too wide."]}, "run_times": {"this_property": ["Our DFT code, r²SCAN+rVV10 single point with band energies, 6 runs (12 atoms, 36 k-points): from 9 s (bands at 63 k-points) to 52 s (bands at 320 k-points) on 16 vCPUs, summing to 2.2 min.", "Our DFT code, r²SCAN+rVV10 single point with band energies (12 atoms, 36 k-points, bands at 1 k-point): 21 s on 4 vCPUs (Intel Xeon).", "BoltzTraP2, band interpolation and Boltzmann transport (12 atoms, 3 bands, 704 irreducible k-points): 24 s on 4 vCPUs (Intel Xeon).", "Together these used 38 vCPU-minutes."]}}